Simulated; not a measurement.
{"formula": "KMg4Mn6O15", "space_group": "Im-3m", "property": "plasma frequency and Fermi velocity", "method": {"name": "r²SCAN+U (U = 1.7 eV on Mn)", "program": "The DFT code and BoltzTraP2 26.3.1", "known_error": "In our tests on 28 metals, its plasma frequencies missed the measured ones by 13% in the median and were mostly too high, most of all in the magnets Fe and FeSn, at 1.7 and 2.6 times the measured."}, "notes": ["These figures depend on the U, and this method can leave a real Mott insulator metallic.", "These are the figures of the magnetic order that is given, and can change much with that order.", "The remaining notes are on the crystal's structure and ground state.", "r²SCAN+U can choose the wrong magnetic order, or give one to a crystal that really has none."], "caution": "Some of these results are doubtful; see the notes after them.", "structure": {"cell": {"a": 8.274}, "sites": [["K", "2a", 0, 0, 0], ["Mg", "8c", 0.25, 0.25, 0.25], ["Mn", "12d", 0.25, 0, 0.5], ["O", "6b", 0, 0.5, 0.5], ["O", "24h", 0, 0.2691, 0.2691]], "relaxed_in": "r²SCAN+U (U = 1.7 eV on Mn)", "starting_structure": "a calculated one from the Materials Cloud three-dimensional crystals database, as copied in the data set Massive Atomic Diversity"}, "values": {"plasma_frequency_eV": null, "rms_fermi_velocity_1e5_m_per_s": null, "resistivity_times_mean_free_path_1e-16_ohm_m2": null, "spin_polarisation_of_current_percent": null}, "ground_state": {"method": "r²SCAN+U", "program": "dft", "energy_above_hull_meV_per_atom": 0, "magnetic_order": "ferromagnetic"}, "notes_on_the_results": {"notes": ["The sums over the Fermi surface are at 300 K, without spin–orbit coupling. The plasma frequency is Drude's, unscreened. All electrons are taken to have one mean free path λ, which isn't calculated. Correlations that make electrons heavier are left out. The figures below failed a check, so they are only a guide, and aren't given as values.", "The plasma frequency is 2.15 eV in all directions. The root-mean-square velocity is 5.53 × 10⁵ m/s.", "The resistivity times λ is 63.8 × 10⁻¹⁶ Ω m² in all directions.", "The mean plasma frequency is 2.15 eV for the majority spin and 0.00 eV for the minority spin, which add in squares. In these sums the two spins have 0.06 and 0.00 states per eV and atom. With one relaxation time, the current's spin polarisation is 100%, in favour of the majority spin.", "These figures fail our check of the slopes at some points, where the interpolated ones are about 7% too shallow.", "The remaining notes are on the crystal's structure and ground state.", "The crystal comes out as a metal with its U, which suits insulators: a U favours moments, and an order of charges or orbitals that would open a gap can be missed."]}, "run_times": {"this_property": ["r²SCAN+U single point with band energies, 52 runs (26 atoms, 6×6×6 k-mesh, spin-polarised): from 14 s (bands at 20 k-points) to 1.9 min (bands at 320 k-points) on 16 vCPUs (AMD EPYC), summing to 56 min.", "BoltzTraP2, band interpolation and Boltzmann transport, 6 runs (26 atoms, 6 bands): from 4 s (35 irreducible k-points) to 26 s (1,330 irreducible k-points) on 4 vCPUs, summing to 51 s.", "BoltzTraP2, band interpolation and Boltzmann transport, 2 runs (26 atoms, 6 bands): 5.4 min (3,654 irreducible k-points) and 19 min (9,500 irreducible k-points) on 32 vCPUs (AMD EPYC).", "Together these used 28 vCPU-hours."]}}